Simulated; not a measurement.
{"film": "amorphous In₂O₃", "defect": "an oxygen vacancy", "method": "Plane-wave PAW DFT in VASP 6.6.1, with the potentials In_d, Ga_d_GW, Zn, O and H, at 450 eV, in a periodic amorphous cell of about 72 metal atoms, made self-consistent at the one k-point (¼, ¼, ¼). Each run begins with a rough one in PBEsol, which in a charged cell gives a BRMIX warning, as it starts from neutral atoms. Every run is a single point at a structure that r²SCAN relaxed in our DFT code, in a cell that a learned potential had quenched. A defect's structure is a minimum from a search about one site. It needn't be the lowest there, nor its charge the stable one. The cell has one defect for about 100 O, and a uniform background cancels any charge. Its O are matched to the perfect film's by the least movement, which also names any vacant site, and a distance from the defect is from the nearest of that site and its H. The O K edge is the absorption of X-rays by one O's 1s electron, in the dipole approximation, as the mean of three polarisations. The cell is made self-consistent, without spin, with a whole 1s electron or half of one taken from that O and from the cell, in the meta-GGA r²SCAN or LAK. With that density held, the empty levels are found at four special k-points. A line's energy is its level, plus the cost in total energy of the whole hole in the same functional, plus one constant for each method, which puts crystalline ZnO's highest peak at 537.6 eV, the median of seven published spectra, which span 1.1 eV. Lines are Gaussians, 1 eV wide at half height, and there are no vibrations or excitations of a second electron. Everything is for 528 to 548 eV. The edge is where the cross-section first reaches 0.25 Mb, the mean energy is weighted by it, and a peak is a maximum that stands out by 3% of the highest. An initial-state shift is the depth of r²SCAN's 1s level with no hole, less the mean in the perfect cell. For that, the levels of the half of the atoms that lie furthest from the defect are aligned with the perfect cell's. The O is the hydroxyl's, or at a vacancy the one within 4 Å whose level the vacancy changes most, up or down. It's compared with the O at the same site of the perfect film. A film's spectrum would be the mean over all its O. In, Ga and Zn count as bonded to O within 2.65, 2.35 and 2.5 Å, and to H within 2.45, 2.2 and 2.25, and H to O within 1.3.", "film's_making": "The film is modelled by 7 cubic, periodic and stoichiometric cells of 180 atoms, with no surface and no hydrogen of their own. A learned potential cooled each from a melt, at 30 K/ps from 1,900 to 700 K, at no pressure. Most compositions were cooled more slowly, but those like this one then tend to crystallise. 5 more of this film's cells were dropped for beginning to crystallise. r²SCAN relaxed the cells to zero pressure, though a cube keeps a shear stress of about 1 GPa, and aged them: it put a vacancy (neutral, and +2) or a proton at each O, or a hydride beside each metal atom, relaxed, undid that and relaxed again, and kept any form that was over 0.04 eV lower with no O–O or metal–metal bond. A wider search can still find lower ones. A sputtered or ALD film isn't made so, and its structure may differ.", "known_errors": "At three sites in r²SCAN with a whole hole, a 3×3×3 mesh in place of the four k-points changed the cross-section by 1% on average, and moved the edge and peaks by at most 0.1 eV, though a faint peak can come or go. No larger cell was tried, and no second code has repeated a spectrum.", "lab_check": "Six measured peaks of crystalline β-Ga₂O₃, In₂O₃ and Mg(OH)₂ were compared with our nearest ones. On the scale that we had fixed beforehand, from the highest peaks of ZnO and MgO, r²SCAN's with a whole hole were 1.0 eV off on average, or 30% of the peaks' spacing, which misses our bar of 15%. That matched different peaks of MgO, so after seeing the spectra we set the scale here on ZnO alone. On it the miss is 0.5 eV (15%) with a whole hole in either functional, which is no fresh test. Half a hole does as well on the oxides, but gives no separate first peak in the hydroxide. The heights weren't checked, and we found no measured spectrum of a film like these or of a defect.", "series": "O K edges: oxygen vacancies in amorphous In₂O₃", "cell": {"name": "cell 2, site 78", "atoms_with_no_defect": "In72 O108", "side_Å": 13.55, "film's_density_g/cm³": 6.77}, "charge": "0", "metals_about_the_vacant_site_in_the_perfect_film": "In3", "atoms_within_4_Å_of_the_defect_or_described_below,_by_their_numbers_in_this_cell,_xyz_in_Å": "the vacant site: 0.00 0.00 0.00; In 28: 0.03 1.17 -0.95; In 23: 0.93 -1.07 1.43; In 69: -1.38 -1.43 -1.07; O 167: -0.25 -2.71 0.41; O 130: 2.42 -1.45 0.04; O 170: -1.40 2.50 -0.18; O 116: -1.59 0.37 -2.41; O 102: -2.80 -0.88 0.37; O 166: 1.60 2.53 -0.65; O 75: -0.51 -0.83 3.03; O 93: 0.94 0.83 -2.94; O 105: 1.97 0.58 2.50; O 147: 0.08 -2.28 -2.37; In 64: 2.47 2.06 1.16; In 38: -2.45 -1.08 2.42; O 178: 0.02 2.65 2.52; In 68: 1.76 -3.07 -1.24; In 37: -2.02 2.70 1.81; In 35: 3.64 -0.37 -1.20", "about_this_form": ["In r²SCAN this form's highest filled level lies over the conduction edge or within 0.3 eV of it, so in a larger cell the band may take its electrons."], "O": "atom 167", "is": "the most changed O within 4 Å", "neighbours_(and_how_many_O_each_metal_has)": "In at 2.11 Å (5 O), In at 2.26 Å (5 O), In at 2.26 Å (5 O), In at 2.62 Å (6 O)", "from_the_defect_Å": 2.75, "in_the_perfect_film": "In at 2.08 Å (5 O), In at 2.28 Å (6 O), In at 2.32 Å (6 O), In at 2.52 Å (6 O)", "moved_from_there_Å": 0.13, "initial-state_shift_in_r²SCAN_eV": 0.29, "of_which_the_change_from_the_perfect_film_eV": 0.24, "absorption_in_the_perfect_film": {"cross-section_in_Mb_at_every_0.5_eV_from_528_eV": {"r²SCAN, whole hole": "0.00 0.00 0.00 0.01 0.05 0.15 0.28 0.42 0.59 0.74 0.78 0.78 0.85 0.92 0.87 0.86 0.80 0.76 0.75 0.68 0.58 0.49 0.47 0.45 0.41 0.39 0.36 0.30 0.26 0.25 0.26 0.28 0.28 0.29 0.29 0.28 0.31 0.33 0.35 0.35 0.33", "r²SCAN, half a hole": "0.00 0.00 0.01 0.03 0.09 0.18 0.30 0.46 0.67 0.78 0.75 0.76 0.97 1.06 1.01 0.98 0.97 1.02 1.01 0.92 0.76 0.66 0.65 0.61 0.56 0.50 0.42 0.35 0.32 0.32 0.34 0.32 0.32 0.32 0.31 0.33 0.35 0.36 0.37 0.34 0.33", "LAK, whole hole": "0.00 0.00 0.00 0.02 0.08 0.19 0.30 0.41 0.57 0.70 0.74 0.75 0.83 0.95 0.95 0.87 0.75 0.70 0.69 0.63 0.55 0.47 0.45 0.44 0.40 0.39 0.36 0.30 0.26 0.25 0.26 0.28 0.28 0.29 0.29 0.28 0.31 0.33 0.34 0.35 0.33"}, "peaks_in_eV_(and_Mb)": {"r²SCAN, whole hole": "534.5 (0.92)", "r²SCAN, half a hole": "532.6 (0.79), 534.4 (1.07), 536.7 (1.02), 546.9 (0.37)", "LAK, whole hole": "534.7 (0.97)"}, "edge_eV": {"r²SCAN, whole hole": 530.88, "r²SCAN, half a hole": 530.81, "LAK, whole hole": 530.77}, "mean_energy_eV": {"r²SCAN, whole hole": 537.72, "r²SCAN, half a hole": 537.75, "LAK, whole hole": 537.7}}, "absorption_with_the_defect": {"cross-section_in_Mb_at_every_0.5_eV_from_528_eV": {"r²SCAN, whole hole": "0.00 0.00 0.00 0.01 0.08 0.21 0.32 0.48 0.75 0.92 0.81 0.62 0.56 0.68 0.86 0.93 0.80 0.70 0.74 0.71 0.62 0.50 0.42 0.42 0.40 0.37 0.34 0.30 0.26 0.24 0.26 0.30 0.32 0.33 0.31 0.29 0.31 0.34 0.36 0.37 0.36", "r²SCAN, half a hole": "0.00 0.00 0.01 0.06 0.14 0.23 0.37 0.58 0.83 1.00 0.89 0.67 0.66 0.83 1.04 1.03 0.91 0.94 0.96 0.96 0.81 0.62 0.58 0.57 0.52 0.45 0.39 0.34 0.30 0.31 0.35 0.37 0.37 0.35 0.32 0.33 0.36 0.38 0.38 0.37 0.36", "LAK, whole hole": "0.00 0.00 0.00 0.02 0.12 0.26 0.34 0.48 0.71 0.86 0.77 0.60 0.57 0.72 0.91 0.92 0.73 0.64 0.68 0.67 0.59 0.47 0.40 0.40 0.39 0.36 0.34 0.30 0.27 0.24 0.26 0.30 0.33 0.33 0.31 0.29 0.31 0.33 0.35 0.37 0.36"}, "peaks_in_eV_(and_Mb)": {"r²SCAN, whole hole": "532.5 (0.92), 535.4 (0.94), 537.1 (0.74), 544.4 (0.33)", "r²SCAN, half a hole": "532.6 (1.01), 535.2 (1.07), 537.2 (0.97), 543.9 (0.37)", "LAK, whole hole": "532.5 (0.86), 535.3 (0.95), 537.2 (0.69), 544.4 (0.34)"}, "edge_eV": {"r²SCAN, whole hole": 530.64, "r²SCAN, half a hole": 530.59, "LAK, whole hole": 530.44}, "mean_energy_eV": {"r²SCAN, whole hole": 537.73, "r²SCAN, half a hole": 537.67, "LAK, whole hole": 537.72}}, "change_from_the_perfect_film_eV": {"edge": {"r²SCAN, whole hole": -0.24, "r²SCAN, half a hole": -0.23, "LAK, whole hole": -0.33}, "mean energy": {"r²SCAN, whole hole": 0.01, "r²SCAN, half a hole": -0.08, "LAK, whole hole": 0.02}}, "run_times": ["r²SCAN ground state, with core levels and field gradients, in VASP, 2 runs (179 to 180 atoms): 548 to 587 s each on 16 vCPUs (AMD EPYC, Intel Xeon).", "r²SCAN single point with a core hole, and its absorption at that density, in VASP, 2 runs (179 to 180 atoms): 1,789 to 2,785 s each on 16 vCPUs (AMD EPYC, Intel Xeon).", "r²SCAN single point with half a core hole, and its absorption at that density, in VASP, 2 runs (179 to 180 atoms): 1,414 to 2,225 s each on 16 vCPUs (AMD EPYC).", "LAK single point with a core hole, and its absorption at that density, in VASP, 2 runs (179 to 180 atoms): 1,832 to 2,533 s each on 16 vCPUs (AMD EPYC).", "LAK ground state, with core levels and field gradients, in VASP, 2 runs (179 to 180 atoms): 662 to 774 s each on 16 vCPUs (Intel Xeon)."]}